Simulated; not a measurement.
{"subject": "Segregation of Ti in place of Al to the coincidence interface of Al3Sc(111) with two sheets of graphene", "series": ["Guests in place of Al at the coincidence interface of Al3Sc(111) with two sheets of graphene, in which the guest changes", "Ti in place of Al at the interfaces of Al3Sc (L12), in which the other material or the faces that meet changes"], "method": "Plane-wave PAW r²SCAN+rVV10, at a cutoff of 390 eV, with no spin–orbit coupling, zero-point energy or entropy. The periodic cell has 136 sites and one guest for every 0.87 nm² of the interface, 10.0 Å from its images. Its size is fixed, and its second interface, whose atoms are held, is 15.6 Å away across the Al3Sc. The learned potential PET-MAD proposed forms at the interface from 57 starts. r²SCAN+rVV10 relaxed 8 of those forms, mostly the likeliest to be lowest. The perfect crystal, in a cell of 108 sites, was searched likewise. Throughout, the perfect crystal included, the guest replaces one Al atom. It may prefer another sort of site, which isn't compared here. A guest beside a vacancy wasn't tried, and a large one may lie lower there. Nor was it tried on the sites of the C or inside that, where it may lie lower. Relaxations ran to 0.015 eV/Å, looser than the program's default, on 4 k-points with a Gaussian smearing of 0.25 eV. Each energy is a single point on 28 k-points, at a smearing of 0.15 eV, with a search for lower electronic states, extrapolated to no smearing. In those the program solves a few k-points and interpolates to the rest, which isn't its default, and the search's trials take a coarser mesh. The other cells' meshes are about as dense. The other methods are such single points on r²SCAN+rVV10's lowest structures, scaled to their own volume of Al3Sc: rev-vdW-DF2 (390 eV, lengths × 1.0035) and RPBE+D4 (390 eV, lengths × 0.9961). Neighbours are an element's atoms up to 1.25 times as far as its nearest. A segregation energy is a form's energy less that of the guest's lowest form in the perfect crystal, so a negative one means that the interface binds it. Whether the guest would dissolve or precipitate isn't tested.", "known_errors": "In our tests on 6 cases at interfaces, twice the area moved the lowest segregation energy by 0.04 eV on average (8% of the mean size, and at most 0.11 eV), and the change in the work of separation by 0.07 eV on average (8% of the mean size, and at most 0.18 eV). Harder searches on other potentials found a form over 0.05 eV lower, in the bulk or at the interface, in none of 20 random cases, and on the faces in 4 of 20. None of those tests had a compound wire or SiO2. ", "lab_check": "Too few measurements could be compared to pass or fail our segregation energies at interfaces. Against the only one, a loosely measured enthalpy at Al's interface with Al₂O₃, r²SCAN bound the guest too weakly, by 57% of the measured size.", "clean_interface": {"method": "r²SCAN+rVV10", "surface_cells_of_wire_and_partner": [3, 16], "angle_between_their_shortest_lattice_vectors_deg": 30.0, "wire_strain_percent": 0, "partner_principal_strains_percent": [1.8, 1.8], "wire_thickness_A": 15.6, "partner_thickness_A": 7.0, "wire_atoms_in_a_full_layer": 12, "wire_atoms_added_at_the_interface": 0, "wires_outer_layers": [{"atoms": 12, "spacing_from_the_partners_first_layer_A": 3.65}], "pairs_across_the_interface": {"Al-C": {"shortest_A": 3.61}, "Sc-C": {"shortest_A": 3.73}}, "work_of_separation_J_m2": 0.34, "work_of_parting_one_layer_within_the_wire_J_m2": 2.62, "found_by": "learned potentials' searches over translations and the number of the wire's formula units, with the lowest forms relaxed in r²SCAN+rVV10. The orientation and termination were chosen, and the interface was kept sharp."}, "in_the_perfect_crystal": [{"form": "in place of Al", "r²SCAN+rVV10": {"site_without_the_guest": {"neighbours": "4 Sc at a mean 2.89 Å and 8 Al at a mean 2.89 Å", "Voronoi_volume_A3": 17.0}, "guest_to_neighbours_A": {"Al": [2.85, 2.85, 2.85, 2.85, 2.86, 2.86, 2.86, 2.86], "Sc": [2.93, 2.93, 2.93, 2.93]}, "guest_Voronoi_volume_A3": 16.9, "largest_move_of_the_host_A": 0.04, "guest_Bader_charge_e": 0.7, "guest_Hirshfeld_moment_muB": 1.27}, "rev-vdW-DF2": {"guest_Hirshfeld_moment_muB": 0.68}, "RPBE+D4": {"guest_Hirshfeld_moment_muB": 0.96}}], "at_the_interface": [{"form": "in place of Al, 4.2 Å from the plane (the tightest site)", "such_places_per_nm2": 3.47, "r²SCAN+rVV10": {"site_without_the_guest": {"neighbours": "8 Al at a mean 2.91 Å and 4 Sc at a mean 2.89 Å", "Voronoi_volume_A3": 17.2}, "guest_to_neighbours_A": {"Al": [2.85, 2.85, 2.87, 2.87, 2.89, 2.89, 2.92, 2.92], "Sc": [2.88, 2.92, 2.92, 2.98]}, "guest_Voronoi_volume_A3": 17.2, "largest_move_of_the_host_A": 0.09, "guest_Bader_charge_e": 0.68, "guest_Hirshfeld_moment_muB": 1.22, "segregation_energy_eV": 0.02}, "rev-vdW-DF2": {"guest_Hirshfeld_moment_muB": 0.73}, "RPBE+D4": {"guest_Hirshfeld_moment_muB": 0.91}}, {"form": "in place of Al, 4.2 Å from the plane", "such_places_per_nm2": 3.47, "r²SCAN+rVV10": {"site_without_the_guest": {"neighbours": "8 Al at a mean 2.91 Å and 4 Sc at a mean 2.89 Å", "Voronoi_volume_A3": 17.2}, "guest_to_neighbours_A": {"Al": [2.85, 2.85, 2.87, 2.87, 2.89, 2.9, 2.92, 2.92], "Sc": [2.88, 2.92, 2.92, 2.98]}, "guest_Voronoi_volume_A3": 17.2, "largest_move_of_the_host_A": 0.17, "guest_Bader_charge_e": 0.67, "guest_Hirshfeld_moment_muB": 1.22, "segregation_energy_eV": 0.03}}, {"form": "in place of Al, 4.2 Å from the plane", "such_places_per_nm2": 3.47, "r²SCAN+rVV10": {"site_without_the_guest": {"neighbours": "8 Al at a mean 2.91 Å and 4 Sc at a mean 2.89 Å", "Voronoi_volume_A3": 17.2}, "guest_to_neighbours_A": {"Al": [2.84, 2.85, 2.88, 2.88, 2.89, 2.9, 2.92, 2.92], "Sc": [2.88, 2.92, 2.92, 2.97]}, "guest_Voronoi_volume_A3": 17.2, "largest_move_of_the_host_A": 0.23, "guest_Bader_charge_e": 0.67, "guest_Hirshfeld_moment_muB": 1.23, "segregation_energy_eV": 0.04}}, {"form": "in place of Al, 1.8 Å from the plane (the roomiest site)", "such_places_per_nm2": 3.47, "r²SCAN+rVV10": {"site_without_the_guest": {"neighbours": "6 Al at a mean 2.90 Å, 3 Sc at a mean 2.94 Å and 10 C at a mean 4.16 Å", "Voronoi_volume_A3": 21.4}, "guest_to_neighbours_A": {"Al": [2.9, 2.9, 2.92, 2.92, 2.99, 2.99], "Sc": [2.91, 2.91, 3.0], "C": [3.48, 3.7, 3.79, 3.85, 4.17, 4.22, 4.25]}, "guest_Voronoi_volume_A3": 21.6, "largest_move_of_the_host_A": 0.28, "guest_Bader_charge_e": 0.64, "guest_Hirshfeld_moment_muB": 1.64, "segregation_energy_eV": 0.11}}, {"form": "in place of Al, 0.6 Å from the plane", "such_places_per_nm2": 3.47, "r²SCAN+rVV10": {"site_without_the_guest": {"neighbours": "6 Al at a mean 2.90 Å, 3 Sc at a mean 2.93 Å and 12 C at a mean 4.26 Å", "Voronoi_volume_A3": 21.3}, "guest_off_that_site_A": 1.21, "guest_to_neighbours_A": {"C": [2.59, 2.6, 2.6, 2.61, 2.63, 2.63], "Al": [3.08, 3.08, 3.09, 3.09], "Sc": [3.12, 3.12]}, "guest_Voronoi_volume_A3": 19.6, "largest_move_of_the_host_A": 0.27, "guest_Bader_charge_e": 0.92, "guest_Hirshfeld_moment_muB": 1.43, "segregation_energy_eV": 0.15}}], "lowest_form": {"segregation_energy_eV": {"r²SCAN+rVV10": 0.02, "rev-vdW-DF2": 0.07, "RPBE+D4": -0.01}, "agreement": "In rev-vdW-DF2 the guest prefers the bulk. In r²SCAN+rVV10 and RPBE+D4 the value is within 0.05 eV of zero. They span 0.08 eV, or 114% of the largest."}, "cohesion": {"method": "The cell is parted between its two materials by 13 Å of vacuum, with a dipole correction, and relaxed. The change in the work of separation is the guest's energy on the faces less that in its lowest form at the interface (Rice and Wang's measure), so a positive one strengthens it and a negative one embrittles it. This is ideal brittle parting, with no plasticity, and it matters only as far as the guest gathers there. r²SCAN+rVV10 relaxed 2 of the potential's forms on the faces. The two materials stay joined at the cell's second interface.", "lab_check": "This sort missed its lab check, of the sign of a guest's effect on adhesion. With the guest in the lowest form that counted on either face, r²SCAN (in some cases r²SCAN+rVV10) had the right sign in 12 of 13 cases where it lowers a measured adhesion, and in 6 of 11 where it raises one (3 of 11 before we found values on oxides' faces unsound, and stopped counting them). With the guest kept on the wire's face those were 9 of 13 and 9 of 11. Most of the measurements are loose, and a bare face can be far more reactive than a real one.", "with_the_guest_on_the_face_of_the_wire": {"form": "in place of Al, 2.4 Å beneath the outermost plane of the face of Al3Sc", "r²SCAN+rVV10": {"site_without_the_guest": {"neighbours": "8 Al at a mean 2.91 Å and 4 Sc at a mean 2.88 Å", "Voronoi_volume_A3": 17.3}, "guest_to_neighbours_A": {"Al": [2.84, 2.85, 2.88, 2.88, 2.9, 2.91, 2.92, 2.92], "Sc": [2.86, 2.92, 2.92, 2.98]}, "guest_Voronoi_volume_A3": 17.2, "largest_move_of_the_host_A": 0.12, "guest_Bader_charge_e": 0.67, "guest_Hirshfeld_moment_muB": 1.23, "change_in_work_function_eV": -0.05, "segregation_energy_eV": 0.05}, "rev-vdW-DF2": {"guest_Hirshfeld_moment_muB": 0.75}, "RPBE+D4": {"guest_Hirshfeld_moment_muB": 0.92}, "change_in_work_of_separation_eV_per_guest": {"r²SCAN+rVV10": 0.03, "rev-vdW-DF2": 0.03, "RPBE+D4": 0.02}, "at_this_coverage": {"r²SCAN+rVV10": {"J_m2": 0.01, "percent_of_the_clean_work": 1.6}}, "agreement": "In r²SCAN+rVV10, rev-vdW-DF2 and RPBE+D4 the value is within 0.05 eV of zero."}, "with_the_guest_on_the_face_of_the_other_material": "No form there counted, so there's no value, though that parting may be the easier one."}, "structure": {"about": "The lowest form at the interface, relaxed in r²SCAN+rVV10, in Å, from the guest outwards. The interface is normal to z.", "cell": [[8.655, 4.997, 0.0], [-8.655, 4.997, 0.0], [0.0, 0.0, 22.606]], "atoms": "Ti 0.00 0.00 0.00; Al 1.43 -2.46 -0.05; Al 2.85 -0.01 -0.05; Al -1.43 2.49 -0.05; Al -2.87 -0.01 -0.05; Sc -1.45 0.84 2.35; Al 0.06 -1.70 2.34; Al 1.50 0.80 2.34; Al -0.02 1.64 -2.41; Sc 1.46 2.52 -0.11; Al -1.43 -0.81 -2.41; Sc -1.46 -2.53 -0.11; Sc 1.46 -0.84 -2.46; Al 2.86 -1.65 2.38; Al -0.03 3.34 2.38; Al -2.91 -1.65 2.39; Al 2.88 1.66 -2.45; Al -2.89 1.66 -2.44; Al 0.00 -3.33 -2.45; Sc 4.36 0.83 2.24; Al -0.02 4.98 -0.06; Al -4.33 -2.47 -0.06; Sc -4.33 2.50 -0.10; Al -4.34 0.76 2.36; Al 1.44 4.16 -2.46; Al -2.88 -3.32 -2.46; Al 4.33 -0.84 -2.45; Sc -4.34 -0.83 -2.45; Al 1.43 0.83 -4.81; Al -0.01 -1.66 -4.81; Sc -1.45 0.83 -4.82; Al -5.73 -0.01 -0.06; Al 5.79 -0.03 -0.06; Al -0.01 3.33 -4.81; Al -2.89 -1.66 -4.81; Al 2.88 -1.67 -4.82; C -0.64 -0.42 5.99; C 0.80 -0.42 6.00; C -1.36 0.83 5.98; C 1.52 0.83 6.01; C -0.64 2.08 5.99; C -1.36 -1.67 6.00; C 0.80 2.08 6.00; C 1.52 -1.67 6.00; Al -5.74 -1.68 2.39; Al -5.77 1.66 -2.45; Al 5.82 -1.62 2.36; Sc 4.32 0.83 -4.82; Al 2.88 3.33 -4.82; Al -4.33 0.83 -4.81; C -2.81 0.83 5.99; C -0.64 -2.92 6.00; C 0.80 -2.92 5.99; C 2.97 0.83 6.02; C -2.80 -1.67 6.01; C 2.97 -1.67 6.01; C -3.53 -0.42 6.00; C -1.36 3.33 6.01; C 1.52 3.32 6.00; C 3.69 -0.42 6.01; Al -0.02 0.01 -7.21; C -3.53 2.08 6.00; C 3.69 2.08 6.02; C -2.80 3.33 6.01; C -1.36 -4.17 6.01; C -3.53 -2.92 6.02; C -0.64 4.57 6.01; Sc -7.20 0.80 2.24; Sc 7.21 -0.82 -2.45; Al 7.24 0.81 2.39; Al 5.77 -1.67 -4.81; Sc 1.44 2.49 -7.14; Sc -1.44 -2.50 -7.14; Al -1.45 2.46 -7.21; Al -2.87 0.01 -7.21; Al 2.91 0.01 -7.21; Al 1.44 -2.53 -7.21; C -4.97 -0.42 6.00; C 5.13 -0.42 6.02; C -4.97 2.08 6.00; C -5.69 0.83 5.99; C 5.85 0.83 6.02; C -5.69 -1.67 6.01; Al 7.21 0.83 -4.82; Sc -7.22 0.83 -4.81; Sc -4.33 2.49 -7.15; Al 4.32 2.46 -7.21; Al 5.75 0.01 -7.21; Al -5.79 0.00 -7.21; C -7.13 0.83 5.99; C 0.00 0.82 9.35; C 0.72 -0.43 9.36; C 0.00 -1.68 9.34; C -1.44 0.82 9.35; C 0.72 2.07 9.35; C -1.44 -1.68 9.35; C -2.16 -0.43 9.35; C 2.17 -0.43 9.36; Sc 1.44 -0.85 -9.51; Al -0.02 1.64 -9.65; Al -1.44 -0.82 -9.65; C 0.72 -2.93 9.33; C 2.16 2.07 9.35; C -2.16 2.07 9.35; C 2.89 0.82 9.36; C -7.85 -0.42 5.99; C 0.00 3.32 9.34; C 2.89 -1.68 9.35; C 2.16 -2.93 9.33; C -1.44 3.32 9.36; C -2.16 -2.93 9.35; C -3.61 -0.43 9.36; Al -2.86 1.64 -9.65; Al 0.03 -3.36 -9.64; Al 2.91 1.64 -9.65; C 0.00 -4.18 9.33; C -3.61 2.07 9.35; C 2.89 3.32 9.35; C -4.33 0.82 9.34; C 4.33 0.82 9.35; C 0.72 4.57 9.33; C 4.33 -1.68 9.35; C -4.33 -1.68 9.36; Sc -1.44 4.15 -9.51; Sc -4.33 -0.85 -9.51; Al 4.33 -0.82 -9.65; C 5.05 -0.43 9.36; C 5.05 2.07 9.36; C -5.77 0.82 9.33; Al -8.64 0.01 -7.21; Al 5.74 1.64 -9.65; Al -5.80 1.64 -9.64; C -6.49 -0.43 9.33; C 6.49 -0.43 9.36; C 7.21 0.82 9.35; Al -7.21 -0.81 -9.64"}, "run_times": ["r²SCAN+rVV10 stresses of the perfect crystal, for its lattice, in the DFT code (4 atoms): 7 s on 16 vCPUs (AMD EPYC).", "relaxations with the learned potential PET-MAD, which propose the guest's sites, 3 runs (108 to 136 atoms): 47 to 223 s each on 16 vCPUs (AMD EPYC, Intel Xeon).", "r²SCAN+rVV10 relaxation, 25 runs (108 to 136 atoms): 70 to 1,147 s each on 8 vCPUs (AMD EPYC, AMD EPYC 9755, Intel Xeon).", "r²SCAN+rVV10 single point, with a search for lower electronic states, in the DFT code, 2 runs (108 atoms): 335 to 359 s each on 8 vCPUs (AMD EPYC).", "r²SCAN+rVV10 single point, with a search for lower electronic states, in the DFT code, 13 runs (108 to 136 atoms): 241 to 958 s each on 16 vCPUs (AMD EPYC, Intel Xeon, Intel Xeon Platinum 8259CL, Intel Xeon Platinum 8375C).", "rev-vdW-DF2 stresses of the perfect crystal, for its lattice, in the DFT code (4 atoms): 7 s on 16 vCPUs (AMD EPYC).", "rev-vdW-DF2 single point, with a search for lower electronic states, in the DFT code, 3 runs (108 to 136 atoms): 165 to 400 s each on 16 vCPUs (AMD EPYC, Intel Xeon).", "rev-vdW-DF2 single point, with a search for lower electronic states, in the DFT code (108 atoms): 263 s on 8 vCPUs (Intel Xeon).", "RPBE+D4 stresses of the perfect crystal, for its lattice, in the DFT code (4 atoms): 8 s on 16 vCPUs (AMD EPYC).", "RPBE+D4 single point, with a search for lower electronic states, in the DFT code, 3 runs (108 to 136 atoms): 106 to 218 s each on 16 vCPUs (Intel Xeon).", "RPBE+D4 single point, with a search for lower electronic states, in the DFT code (108 atoms): 75 s on 8 vCPUs (AMD EPYC).", "r²SCAN+rVV10 single point, with a search for lower electronic states, in the DFT code, 2 runs (136 atoms): 21 to 27 s each on one H200.", "rev-vdW-DF2 single point, with a search for lower electronic states, in the DFT code, 2 runs (136 atoms): 15 to 18 s each on one H200.", "RPBE+D4 single point, with a search for lower electronic states, in the DFT code, 2 runs (136 atoms): 15 to 17 s each on one H200."]}